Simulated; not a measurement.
{"formula": "BiMnSe2Br", "space_group": "Pnma", "property": "band gap", "method": {"name": "HSE06, without phonons or spin–orbit coupling, but for the values that name the coupling", "program": "dft", "known_error": "In our tests on 44 magnetic insulators of 3d metals, HSE06 missed the measured gap, mostly an edge of absorption, by 0.7 eV on average, and was usually too wide."}, "notes": ["Whether the gap is direct is judged in the zone of the magnetic cell, which is twice as large as the crystal's primitive cell and folds its bands.", "That is with the moments along c, and is only an estimate, since a magnet's band edges may be other states in the two methods.", "The remaining notes are on the crystal's structure and ground state.", "r²SCAN+rVV10 can choose the wrong magnetic order, or give one to a crystal that really has none."], "caution": "The crystal's structure or ground state is in some doubt; see the notes after the results.", "values": {"band_gap_eV": 2.24, "gap_type": "indirect", "least_direct_gap_eV": 2.45, "band_gap_with_spin_orbit_eV": 1.6}, "structure": {"cell": {"a": 9.868, "b": 4.022, "c": 12.853}, "sites": [["Bi", "4c", 0.1968, 0.25, 0.0318], ["Mn", "4c", 0.4943, 0.25, 0.76], ["Se", "4c", 0.2487, 0.25, 0.6792], ["Se", "4c", 0.445, 0.25, 0.3814], ["Br", "4c", 0.067, 0.25, 0.3897]], "relaxed_in": "r²SCAN+rVV10", "starting_structure": "a calculated one from the Open Quantum Materials Database"}, "ground_state": {"method": "r²SCAN+rVV10", "program": "dft", "energy_above_hull_meV_per_atom": 0, "band_gap_eV": 1.68, "band_gap_with_spin_orbit_eV": 1.04, "magnetic_order": "antiferromagnetic"}, "notes_on_the_results": {"notes": ["The gap with spin–orbit coupling is HSE06's, less the 0.64 eV that the coupling takes from the gap in r²SCAN+rVV10 on this structure.", "The remaining notes are on the crystal's structure and ground state.", "The ground state's band edges weren't searched for again with spin–orbit coupling, so its gap with that may be too wide."]}, "run_times": {"this_property": ["HSE06 single point with band energies (40 atoms, 4 k-points, bands at 8 k-points, spin-polarised): 4.0 min on 32 vCPUs (AMD EPYC)."]}}